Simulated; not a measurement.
{"formula": "AgIn2AsS2", "space_group": "I-4m2", "property": "point defect", "of": {"defect": "In vacancy"}, "method": {"name": "r²SCAN+rVV10 supercell at one k-point, searched from several starting structures in PBEsol, corrected for its size, and set against HSE06's band edges", "program": "VASP 6.6.1, with our DFT code for the band edges and the permittivity, and pydefect 0.10.1 for the correction"}, "notes": ["At a charge of −1 or above, the vacancy's holes can bond the anions around it in many ways. So further starting structures brought those anions together, or moved one towards the empty site. The most promising new structures, if any, were also relaxed in r²SCAN+rVV10, and count where it finds them clearly lower. A still lower one isn't ruled out.", "The remaining notes are on the crystal's structure and ground state.", "r²SCAN+rVV10 puts Cu's and Ag's filled d levels too high, so such a compound's gap is typically 0.6 to 1.1 eV too narrow, and can close."], "caution": "Some of these results are doubtful; see the notes after them.", "values": {"host_band_gap_eV": 0.8, "stable_charges": [1, -1], "further_charges_may_be_stable": true, "transition_levels": [{"charges": "+1/-1", "above_valence_band_eV": 0.58, "below_conduction_band_eV": 0.21}], "formation_energy_with_fermi_level_at_valence_band_top_eV": {"+1": 2.11, "-1": 3.28, "-3": 4.94}, "formation_energy_with_fermi_level_in_mid_gap_eV": 2.51, "growth_for_these_energies": {"favours_the_defect": "most", "chemical_potentials_from_elements_at_0_K_eV": {"In": -0.72}, "in_equilibrium_with": ["the phases into which the crystal would decompose, in its place", "elemental As", "solid InAs from the Materials Project"]}}, "structure": {"cell": {"a": 4.153, "c": 17.762}, "sites": [["Ag", "2a", 0, 0, 0], ["In", "4e", 0, 0, 0.3378], ["As", "2c", 0, 0.5, 0.25], ["S", "4f", 0, 0.5, 0.5826]], "relaxed_in": "r²SCAN+rVV10", "starting_structure": "a calculated one, made by putting other elements into a structure from the Materials Project or the Crystallography Open Database and relaxing it with the learned potential PET-OMat"}, "ground_state": {"method": "r²SCAN+rVV10", "program": "our DFT code", "energy_above_hull_meV_per_atom": 54, "magnetic_order": "none"}, "notes_on_the_results": {"notes": ["Charges from +1 to −3 were calculated, in a supercell of 54 atoms whose images lie 12.5 Å apart. There, at one mean-value k-point, away from Γ, VASP relaxed 28 defect structures with PBEsol, and then, with r²SCAN+rVV10, the best at each charge that the defect held. A relaxation stops, often at its first step in the second functional, once it is predicted to gain under 4 meV more in the first or 8 meV in the second, and that gain is counted. One that runs out of steps may have up to 50 meV left. The size correction (after Kumagai and Oba) uses a static permittivity of 9.9 to 12.2 by axis, from our DFT code's perturbation theory with r²SCAN. That functional gives this crystal a direct gap of only 0.28 eV, so the permittivity is a rough one, from a coarse k-mesh that avoids the points of high symmetry.", "Aligned by the mean electrostatic potential, HSE06's valence-band top lies 0.35 eV below r²SCAN+rVV10's, and its conduction-band bottom 0.22 eV above r²SCAN+rVV10's, whose gap is 0.23 eV with the supercell's settings. Unless it is said below, a deep level stays put while those edges move, so its depth changes by that edge's shift.", "The level (+1/−1) takes more than one electron at once (negative U), and there the charge 0 lies 0.20 eV higher by a hydrogen-like estimate.", "At a charge of −1, one S atom nearby moves 1.3 Å towards the site, and then has 1 As at 2.32 Å, 1 Ag at 2.57 Å and 1 In at 2.63 Å, while one other S atom moves 0.7 Å towards the site. At a charge of +1, one As atom nearby moves 2.3 Å, into the empty site, and then has 2 S at 2.30 to 2.34 Å and 1 As at 2.54 Å.", "At a charge of −3 it or the atoms near it can rearrange, but the best such structure that was found misses being stable by 0.06 eV where it comes nearest: its 2 nearest S (at first 2.51 Å away) move by up to 0.2 Å inwards, and its 2 nearest As (at first 2.60 Å away) move by 0.5 to 0.7 Å inwards.", "These energies put the crystal 54 meV per atom above its competing phases of other formulas, so it is taken as level with them, which narrows the chemical potentials' range or fixes them.", "With the Fermi level at the conduction-band bottom, Ag on In's site and a distant vacancy of Ag together cost 0.7 eV less, so there this vacancy may turn into such a pair.", "These numbers aren't settled, and are only for information. With the Fermi level at the valence-band top, the formation energy came out at 4.29 eV at a charge of −2.", "No growth is in equilibrium with so unstable a crystal. Its own atoms' chemical potentials are on average 0.05 eV higher than those that are used, and one element's may be many times that, which would shift the formation energies, but not the levels.", "The size correction reaches 1.9 eV, so the energy at a charge of −3 is less sure. At a charge of +1 it has in effect become As on In's site beside a vacancy of As. No barrier to that change was calculated, so a plain vacancy may persist, with other levels. Only the nearest neighbours are listed, so longer bonds may be left out."], "on_the_method": {"known_error": "This sort of defect wasn't checked systematically, but donors' levels deeper than 0.1 eV were 0.4 eV from measured ones on average, and anion vacancies' 0.6 eV; formation energies were 0.5 eV off for Schottky and Frenkel pairs, nearly all in halides, and a like calculation of neutral oxygen vacancies was 0.8 eV off."}}, "run_times": {"this_property": ["Our DFT code, r²SCAN single point, 2 runs (6 atoms): 6 s (64 k-points) and 10 s (243 k-points) on 4 vCPUs (Intel Xeon).", "Our DFT code, r²SCAN single point with band energies, 3 runs (6 atoms, 144 k-points): from 9 s (bands at 3 k-points) to 32 s (bands at 87 k-points) on 4 vCPUs, summing to 57 s.", "Our DFT code, HSE06 single point, 2 runs (6 atoms, 147 k-points): 35 to 60 s each on 16 vCPUs (AMD EPYC).", "Our DFT code, HSE06 single point with band energies (6 atoms, 147 k-points, bands at 3 k-points): 84 s on 16 vCPUs (AMD EPYC).", "Our DFT code, r²SCAN single point with band energies (6 atoms, 147 k-points, bands at 4 k-points): 7 s on 4 vCPUs (AMD EPYC).", "Our DFT code, r²SCAN DFPT permittivity and Born charges with their ground state (6 atoms, 64 k-points): 3.4 min on 4 vCPUs (AMD EPYC).", "Our DFT code, r²SCAN DFPT Γ-point phonons with their ground state (6 atoms, 64 k-points): 12 min on 4 vCPUs (AMD EPYC).", "pydefect, finite-size charge corrections, 37 runs: 2 to 3 s each on 4 vCPUs (AMD EPYC), summing to 80 s.", "Its runs, timed or not, include those on the perfect crystal, and any on an element, but not those behind its hull of competing phases."]}}